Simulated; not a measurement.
{"formula": "Na2Sr2US6", "space_group": "C2/m", "property": "band gap", "method": {"name": "HSE06, without phonons or spin–orbit coupling, but for the values that name the coupling", "program": "dft", "known_error": "In our three tests on gaps that end in an empty f level, HSE06 without spin–orbit coupling lay 0 to 1.1 eV above the measured optical gap."}, "notes": ["The change that spin–orbit coupling makes to the gap is from HSE06 made self-consistent with it.", "Coordinates of k are in the reciprocal axes of the conventional cell."], "values": {"band_gap_eV": 2.34, "gap_type": "direct", "valence_top_at": "zone-boundary point k = (0.5, 0.5, −0.5)", "conduction_bottom_at": "zone-boundary point k = (0.5, 0.5, −0.5)", "least_direct_gap_eV": 2.34, "band_gap_with_spin_orbit_eV": 2.14, "gap_type_with_spin_orbit": "indirect, but nearly direct", "least_direct_gap_with_spin_orbit_eV": 2.16}, "structure": {"cell": {"a": 7.324, "b": 12.217, "c": 6.839, "beta": 110.63}, "sites": [["Na", "4g", 0, 0.1727, 0], ["Sr", "4h", 0, 0.337, 0.5], ["U", "2c", 0, 0, 0.5], ["S", "4i", 0.2088, 0, 0.2707], ["S", "8j", 0.2224, 0.1496, 0.7317]], "relaxed_in": "r²SCAN+rVV10", "starting_structure": "a calculated one from the Alexandria database"}, "ground_state": {"method": "r²SCAN+rVV10", "program": "dft", "energy_above_hull_meV_per_atom": 73, "band_gap_eV": 1.16, "band_gap_with_spin_orbit_eV": 1.02, "magnetic_order": "none"}, "notes_on_the_results": {"notes": ["The conduction bands are as low at the zone-boundary point k = (0, 1, 0.5), to within 0.01 eV."]}, "run_times": {"this_property": ["HSE06 single point with band energies, 2 runs (11 atoms, bands at 2 k-points): 56 s (18 k-points) and 3.4 min (4×4×4 k-mesh) on 16 vCPUs (Intel Xeon).", "HSE06+SOC single point with band energies (11 atoms, 18 k-points, bands at 2 k-points): 6.1 min on 16 vCPUs (Intel Xeon).", "Together these used 2.8 vCPU-hours."]}}